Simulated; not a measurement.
{"formula": "YBiHgO4", "space_group": "C2/m", "property": "spin–orbit splittings at the band edges", "method": {"name": "r²SCAN with spin–orbit coupling", "program": "dft", "known_error": "In our tests on 11 semiconductors with no atom heavier than tellurium, r²SCAN's split-off energies were typically 5% under the measured ones (in Carrier and Wei, arXiv:cond-mat/0403409), while its gaps are usually too narrow, and its spin splittings have had only one test against measurement (Sakano et al., arXiv:1205.3005)."}, "notes": ["The bands, and so the gap, were made self-consistent with spin–orbit coupling, with no atom moved.", "The crystal has an inversion, which with time reversal keeps every level twofold, so no band's spins are split.", "Coordinates of k are in the reciprocal axes of the conventional cell.", "The remaining notes are on the crystal's structure and ground state.", "With spin–orbit coupling a gap in r²SCAN is usually too narrow, so it needn't be nearer the real one than the gap without."], "structure": {"cell": {"a": 13.516, "b": 3.686, "c": 10.448, "beta": 122.12}, "sites": [["Y", "4i", 0.1258, 0, 0.467], ["Bi", "4i", 0.345, 0, 0.2004], ["Hg", "4i", 0.3919, 0, 0.8384], ["O", "4i", 0.0808, 0, 0.6498], ["O", "4i", 0.2667, 0, 0.3999], ["O", "4i", 0.3166, 0, 0.9575], ["O", "4i", 0.4603, 0, 0.7092]], "relaxed_in": "r²SCAN", "starting_structure": "a calculated one, made by putting other elements into a structure from the Materials Project or the Crystallography Open Database and relaxing it with the learned potential PET-OMat"}, "values": {"r²SCAN_gap_without_the_coupling_eV": 2.32, "r²SCAN_gap_with_the_coupling_eV": 2.18, "valence_top_at": "near k = (0.02, 0.23, −0.02)", "conduction_bottom_at": "near k = (0.56, 0, −0.59)", "valence_spin_splitting_meV": 0, "valence_spin_splitting_coefficient_α_eV_Å": 0, "conduction_spin_splitting_meV": 0, "conduction_spin_splitting_coefficient_α_eV_Å": 0}, "ground_state": {"method": "r²SCAN", "program": "dft", "energy_above_hull_meV_per_atom": 39, "magnetic_order": "none"}, "notes_on_the_results": {"notes": ["Without the coupling, neither edge is a threefold level that lies clear of the other bands, so no split-off energy is given.", "The remaining notes are on the crystal's structure and ground state.", "Without spin–orbit coupling, a wide gap in r²SCAN of an oxide of Bi is typically within about 10% of the measured edge of absorption."]}, "run_times": {"this_property": ["r²SCAN+SOC single point with band energies (14 atoms, 48 k-points, with a search for the band edges over many further k-points): 23 s on 16 vCPUs (Intel Xeon)."]}}